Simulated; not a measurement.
{"formula": "K2CaCeO4", "space_group": "P2/m", "property": "relaxed structure and formation energy", "method": {"name": "r²SCAN", "program": "dft", "known_error": "On oxides and halides in our tests, it missed measured formation enthalpies by 0.07 eV per atom and volumes by 1% on average. Its competing phases and elements may have used any of our builds. Put on one zero, their energies agreed within 0.13 meV per atom in nine of ten, but about one magnetic run in fifty ended in another state."}, "notes": ["A learned potential took the relaxation's first steps, and DFT finished it. No distortion of lower symmetry was looked for, except any that an order of spins or orbitals brings, so the crystal may be unstable against one.", "The hull is built from a list of measured and predicted phases of these elements, in the same method. Most of those were relaxed by a learned potential and then loosely by DFT, which in a few left the potential's cell as it was.", "A label such as K1 counts that element's sites, in the structure's order.", "The formation energy is relative to bcc K, fcc Ca, fcc Ce and O₂ molecules.", "Our list of phases has no other structure of this formula, so none was compared.", "The gap in r²SCAN is typically 20 to 30% too narrow, by our tests."], "values": {"formation_energy_eV_per_atom": -2.785, "energy_above_hull_meV_per_atom": 2, "cohesive_energy_eV_per_atom": 5.17, "band_gap_eV": 2.44, "gap_is_direct": false, "least_direct_gap_eV": 2.56, "density_g_per_cm3": 4.04, "volume_Å3_per_atom": 16.55, "magnetic_order": "none", "dimensions_of_bonding": 3, "is_polar": false, "nearest_neighbours_Å": {"Ce–O": 2.2, "Ca–O": 2.38, "K–O": 2.71}, "neighbours": {"K1": "6 O (4 at 2.82 and 2 at 2.88 Å) [KO₆ octahedron, angles 78 to 102°]", "K2": "6 O (2 at 2.71 and 4 at 2.77 Å) [KO₆ octahedron, angles 75 to 105°]", "Ca": "6 O (2 at 2.38 and 4 at 2.41 Å) [CaO₆ octahedron, angles 80 to 100°]", "Ce": "6 O (2 at 2.20 and 4 at 2.33 Å) [CeO₆ octahedron, angles 80 to 100°]", "O1": "1 Ce at 2.20 Å, 2 Ca at 2.41 Å and 3 K (2 at 2.77 and 1 at 2.88 Å)", "O2": "2 Ce at 2.33 Å, 1 Ca at 2.38 Å and 3 K (1 at 2.71 and 2 at 2.82 Å)"}, "shortest_distances_of_other_pairs_Å": {"K–K": 3.5, "Ca–Ce": 3.5, "Ca–Ca": 3.57, "Ce–Ce": 3.57, "K–Ca": 3.68, "K–Ce": 3.68}, "lowest_mixture_of_other_formulas": [{"formula": "K2CeO3", "space_group": "C2/m", "share_of_atoms": 0.75, "formation_energy_eV_per_atom": -2.642, "structure_is_by_analogy": true}, {"formula": "CaO", "space_group": "Fm-3m", "share_of_atoms": 0.25, "formation_energy_eV_per_atom": -3.219, "structure_is_from": "the Materials Project"}], "energy_above_that_mixture_meV_per_atom": 2}, "structure": {"cell": {"a": 6.021, "b": 3.567, "c": 6.478, "beta": 107.92}, "sites": [["K", "1a", 0, 0, 0], ["K", "1e", 0.5, 0.5, 0], ["Ca", "1f", 0, 0.5, 0.5], ["Ce", "1g", 0.5, 0, 0.5], ["O", "2m", 0.2505, 0, 0.6863], ["O", "2n", 0.2811, 0.5, 0.309]], "relaxed_in": "r²SCAN", "before_relaxation": {"source": "a calculated one from the Alexandria database", "space_group": "P2/m", "cell": {"a": 6.078, "b": 3.596, "c": 6.54, "beta": 107.82}, "sites": [["K", "1a", 0, 0, 0], ["K", "1e", 0.5, 0.5, 0], ["Ca", "1f", 0, 0.5, 0.5], ["Ce", "1g", 0.5, 0, 0.5], ["O", "2m", 0.251, 0, 0.6855], ["O", "2n", 0.2826, 0.5, 0.3104]]}}, "notes_on_the_results": {"notes": ["Through its 6 O, Ca shares edges with 2 Ca and 4 Ce. Through its 6 O, Ce shares edges with 4 Ca and 2 Ce. That count leaves out K.", "The relaxed crystal is itself among the listed phases, one from Alexandria.", "No moments survive from a start with parallel spins.", "The band gap is indirect, from the zone-boundary point k = (0.5, 0.5, −0.5) to the zone-boundary point k = (0.5, 0, −0.5). The least direct gap lies at Γ. Here k is in the reciprocal axes of the conventional cell."]}, "run_times": {"relaxation_and_ground_state": ["The learned potential PET-MAD, first guess at the structure, which DFT may not use (8 atoms): 13 s on 4 vCPUs (AMD EPYC).", "r²SCAN single point, 2 runs (8 atoms): 16 s (72 k-points, spin-polarised) and 22 s (288 k-points) on 4 vCPUs (Intel Xeon).", "r²SCAN relaxation (8 atoms, 72 k-points, 5 steps): 14 s on 4 vCPUs (Intel Xeon).", "r²SCAN single point with band energies, 2 runs (8 atoms, 72 k-points): 12 s (bands at 21 k-points) and 18 s (bands at 137 k-points) on 4 vCPUs (Intel Xeon).", "Together these used 6.3 vCPU-minutes."]}}